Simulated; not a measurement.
{"formula": "BeSnAsP", "space_group": "I2_12_12_1", "property": "point defect", "of": {"defect": "Sb on Sn's site"}, "method": {"name": "HSE06 supercell at one k-point, with the atoms held where r²SCAN left them after a search in PBEsol, and corrected for its size", "program": "VASP 6.6.1, with our DFT code for the band gap and the permittivities, and pydefect 0.10.1 for the correction"}, "notes": ["Charges from +1 to −1 were calculated, in a supercell of 48 atoms whose images lie 10.3 Å apart. There, at one mean-value k-point, away from Γ, VASP relaxed eleven defect structures with PBEsol, and then, with r²SCAN, the best at each charge that the defect held. A relaxation stops, often at its first step in the second functional, once it is predicted to gain under 4 meV more in the first or 8 meV in the second, and that gain is counted. One that runs out of steps may have up to 50 meV left. The size correction (after Kumagai and Oba) uses a static permittivity of 12.4 to 12.6 by axis.", "Only the nearest neighbours are listed, so longer bonds may be left out."], "caution": "Some of these results are doubtful; see the notes after them.", "values": {"host_band_gap_eV": 1.38, "stable_charges": [1, 0, -1], "transition_levels": [{"charges": "+1/0", "above_valence_band_eV": 1.08, "below_conduction_band_eV": 0.3}, {"charges": "0/-1", "above_valence_band_eV": 1.35, "below_conduction_band_eV": 0.03}]}, "structure": {"cell": {"a": 5.509, "b": 5.508, "c": 11.087}, "sites": [["Be", "4c", 0, 0.25, 0.1321], ["Sn", "4c", 0, 0.25, 0.6268], ["As", "4b", 0.25, 0.443, 0], ["P", "4a", 0.2026, 0, 0.25]], "relaxed_in": "r²SCAN", "starting_structure": "a calculated one from the Open Quantum Materials Database"}, "ground_state": {"method": "r²SCAN", "program": "our DFT code", "energy_above_hull_meV_per_atom": 8, "magnetic_order": "none"}, "notes_on_the_results": {"notes": ["VASP then ran HSE06 on three of the defect's structures and on the perfect cell, with the atoms held. Those are the states that were stable in r²SCAN or might become so, and the hybrid hasn't tested any other charge. The valence-band top is the perfect cell's highest level, moved by r²SCAN's step from its k-point to the true top, and the gap of 1.4 eV is HSE06's by our DFT code. These values leave out spin–orbit coupling, which narrows the ground state's gap by 0.04 eV.", "As the Fermi level rises through the gap, the defect's charge goes from +1 to 0, then −1. (+1/0) lies 1.08 eV above the valence-band top and 0.30 eV below the conduction-band bottom. (0/−1) lies 1.35 eV above the valence-band top and 0.03 eV below the conduction-band bottom.", "Counting from the valence-band top, the study from r²SCAN's energies, in the same gap, has (+1/0) at 0.96 eV; (0/−1) at 1.29 eV. Not all of that study's levels are settled.", "At a charge of +1, it has 2 P at 2.54 Å and 2 As at 2.61 Å, where Sn had 2 P at 2.54 Å and 2 As at 2.59 Å. At a charge of 0, with one unpaired electron and 79% of the atoms' spin on two P, one Sb and two As, it has 2 P at 2.65 Å and 2 As at 2.66 Å, where Sn had 2 P at 2.54 Å and 2 As at 2.59 Å. At a charge of −1, it has 2 As at 2.70 Å and 2 P at 2.73 Å, where Sn had 2 P at 2.54 Å and 2 As at 2.59 Å.", "The level (0/−1) lies so near the conduction-band bottom that the charge −1 may not be stable.", "The remaining notes are on the crystal's structure and ground state.", "At its size, the gap in r²SCAN is typically 20 to 40% too narrow, by our tests, and can be under half the real one."], "on_the_method": {"known_error": "Twenty donors' levels were 0.13 eV from measured ones on average, but the eight deeper than 0.1 eV were 0.3 off and the worst 1.2."}}, "run_times": {"this_property": ["Our DFT code, r²SCAN single point (8 atoms, 48 k-points): 8 s on 4 vCPUs (AMD EPYC).", "Our DFT code, HSE06 single point with band energies (8 atoms, 5×5×5 k-mesh, bands at 4 k-points): 99 s on 16 vCPUs (AMD EPYC).", "Our DFT code, r²SCAN single point with band energies (8 atoms, 128 k-points, bands at 4 k-points): 10 s on 4 vCPUs (AMD EPYC).", "Our DFT code, r²SCAN DFPT Γ-point phonons, permittivity and Born charges with their ground state (8 atoms, 128 k-points, 432-point k-mesh for the density and further k-points of its own for the field's response): 3.2 min on 16 vCPUs (AMD EPYC).", "pydefect, finite-size charge corrections, 13 runs: 2 to 3 s each on 4 vCPUs, summing to 30 s.", "Its runs, timed or not, include those on the perfect crystal, and the semilocal search for the defect's structures."]}}